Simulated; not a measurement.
{"series": "K in conducting carbides, on a metal's site", "what_changes": "the host", "about": "These values are gathered from the members' own records, and the series may have further members that aren't given here. A pair of members is compared in the methods that have both. The methods disagree on it if two put it in opposite orders, each by more than any stated margin, and it's otherwise too close to tell if one is within that margin. Signs are counted likewise. A percentage is null where the mean size is within the margin. Agreement between methods doesn't show that they're right.", "quantities": [{"quantity": "the solution energy from the guest's element, with the replaced atom going to its own pure element, in eV", "methods_and_checks": ["Calculated in the DFT code at 0 K, at r²SCAN's structures, which began from a learned potential's search. The other methods are single points. These solution energies haven't been checked against measurements."], "members": [{"member": "TiC (Ti site)", "r²SCAN": 11.91, "PBEsol": 11.7, "RPBE": 11.54, "optB86b-vdW": 11.35}, {"member": "Ti₂AlC (Al site)", "r²SCAN": 4.39, "PBEsol": 4.13, "RPBE": 4.38, "optB86b-vdW": 4.05}, {"member": "Ti₂AlC (Ti site)", "r²SCAN": 6.27, "PBEsol": 6.43, "RPBE": 6.28, "optB86b-vdW": 6.08}, {"member": "Ti₃SiC₂ (Ti site)", "r²SCAN": 5.98, "PBEsol": 6.4, "RPBE": 6.09, "optB86b-vdW": 6.13}, {"member": "V₂AlC (Al site)", "r²SCAN": 6.22, "PBEsol": 5.79, "RPBE": 5.97, "optB86b-vdW": 5.62}, {"member": "V₂AlC (V site)", "r²SCAN": 7.73, "PBEsol": 7.54, "RPBE": 7.52, "optB86b-vdW": 7.2}, {"member": "ZrC (Zr site)", "r²SCAN": 9.71, "PBEsol": 9.61, "RPBE": 9.52, "optB86b-vdW": 9.3}, {"member": "NbC (Nb site)", "note": "Its own record lists a doubt.", "r²SCAN": 7.02, "PBEsol": 7.27, "RPBE": 7.3, "optB86b-vdW": 6.9}, {"member": "Mo₂C (Mo site)", "r²SCAN": 5.74, "PBEsol": 6.0, "RPBE": 6.08, "optB86b-vdW": 5.67}, {"member": "hexagonal MoC (Mo site)", "r²SCAN": 10.08, "PBEsol": 10.18, "RPBE": 10.1, "optB86b-vdW": 9.79}, {"member": "HfC (Hf site)", "r²SCAN": 10.27, "PBEsol": 10.09, "RPBE": 9.96, "optB86b-vdW": 9.76}, {"member": "TaC (Ta site)", "r²SCAN": 6.6, "PBEsol": 6.87, "RPBE": 6.85, "optB86b-vdW": 6.48}, {"member": "Ta₂AlC (Al site)", "r²SCAN": 5.89, "PBEsol": 5.55, "RPBE": 5.83, "optB86b-vdW": 5.44}, {"member": "Ta₂AlC (Ta site)", "r²SCAN": 5.89, "PBEsol": 5.84, "RPBE": 5.86, "optB86b-vdW": 5.53}, {"member": "Ta₂C (Ta site)", "r²SCAN": 7.76, "PBEsol": 7.62, "RPBE": 7.83, "optB86b-vdW": 7.37}, {"member": "WC (W site)", "note": "Its own record lists a doubt.", "r²SCAN": 11.17, "PBEsol": 11.03, "RPBE": 11.05, "optB86b-vdW": 10.66}, {"member": "W₂C (W site)", "r²SCAN": 5.27, "PBEsol": 5.44, "RPBE": 5.56, "optB86b-vdW": 5.13}], "agreement": {"margin": 0.05, "all methods": {"on_each_member's_sign": {"agree": 17, "disagree": 0}, "on_each_pair's_order": {"agree": 125, "disagree": 5, "too_close_to_tell": 6}}, "PBEsol against r²SCAN": {"on_each_member's_sign": {"agree": 17, "disagree": 0}, "on_each_pair's_order": {"agree": 126, "disagree": 5, "too_close_to_tell": 5}, "mean_difference": -0.0241, "mean_absolute_difference_as_percent_of_the_mean_size": 2.9, "mean_absolute_difference_in_changes_between_members_as_percent_of_their_mean_size": 11.2}, "RPBE against r²SCAN": {"on_each_member's_sign": {"agree": 17, "disagree": 0}, "on_each_pair's_order": {"agree": 127, "disagree": 5, "too_close_to_tell": 4}, "mean_difference": -0.0106, "mean_absolute_difference_as_percent_of_the_mean_size": 2.3, "mean_absolute_difference_in_changes_between_members_as_percent_of_their_mean_size": 10.0}, "optB86b-vdW against r²SCAN": {"on_each_member's_sign": {"agree": 17, "disagree": 0}, "on_each_pair's_order": {"agree": 127, "disagree": 3, "too_close_to_tell": 6}, "mean_difference": -0.32, "mean_absolute_difference_as_percent_of_the_mean_size": 4.5, "mean_absolute_difference_in_changes_between_members_as_percent_of_their_mean_size": 9.4}}}, {"quantity": "the migration barrier of the guest and a vacancy as a pair, along the easiest direction, in eV", "methods_and_checks": ["Calculated in the DFT code at 0 K, at r²SCAN's structures, which began from a learned potential's search. The other methods are single points. In compounds, activation energies were on average 51% off the measured ones, and 9 of 10 were too high. That misses our mark for the values."], "members": [{"member": "TiC (Ti site)", "note": "A host atom's hop limits the path, and atoms can take wrong sites well under its top. Cycles with two host atoms on wrong sites weren't tried, so the barrier is an upper bound. Its own record lists a doubt.", "r²SCAN": 4.91, "PBEsol": 5.47, "RPBE": 4.84, "optB86b-vdW": 5.01}, {"member": "Ti₂AlC (Al site)", "note": "Its own record lists a doubt.", "r²SCAN": 0.85, "PBEsol": 0.81, "RPBE": 0.74, "optB86b-vdW": 0.73}, {"member": "V₂AlC (Al site)", "r²SCAN": 1.44, "PBEsol": 1.23, "optB86b-vdW": 1.14}, {"member": "ZrC (Zr site)", "note": "Its own record lists a doubt.", "r²SCAN": 4.39, "PBEsol": 5.18, "RPBE": 4.49, "optB86b-vdW": 4.54}, {"member": "NbC (Nb site)", "note": "A host atom's hop limits the path, and atoms can take wrong sites well under its top. Cycles with two host atoms on wrong sites weren't tried, so the barrier is an upper bound. Its own record lists a doubt.", "r²SCAN": 4.27, "PBEsol": 4.49, "RPBE": 4.29, "optB86b-vdW": 4.19}, {"member": "Mo₂C (Mo site)", "r²SCAN": 4.58, "PBEsol": 4.75, "RPBE": 4.44, "optB86b-vdW": 4.59}, {"member": "hexagonal MoC (Mo site)", "note": "Its own record lists a doubt.", "r²SCAN": 5.09, "PBEsol": 5.41, "RPBE": 4.82, "optB86b-vdW": 5.05}, {"member": "HfC (Hf site)", "note": "Its own record lists a doubt.", "r²SCAN": 4.94, "PBEsol": 5.44, "RPBE": 4.7, "optB86b-vdW": 5.09}, {"member": "TaC (Ta site)", "r²SCAN": 5.22, "PBEsol": 5.54, "RPBE": 5.05, "optB86b-vdW": 5.35}, {"member": "Ta₂AlC (Al site)", "note": "Its own record lists a doubt.", "r²SCAN": 1.16, "PBEsol": 1.02, "RPBE": 0.94, "optB86b-vdW": 0.95}, {"member": "Ta₂C (Ta site)", "r²SCAN": 5.11, "PBEsol": 4.92, "RPBE": 4.89, "optB86b-vdW": 4.79}, {"member": "WC (W site)", "note": "Its own record lists a doubt.", "r²SCAN": 5.39, "PBEsol": 5.61, "RPBE": 5.04, "optB86b-vdW": 5.22}, {"member": "W₂C (W site)", "r²SCAN": 4.63, "PBEsol": 4.78, "RPBE": 4.42, "optB86b-vdW": 4.55}]}, {"quantity": "the activation energy at a fixed concentration of vacancies, in eV", "methods_and_checks": ["Calculated in the DFT code at 0 K, at r²SCAN's structures, which began from a learned potential's search. The other methods are single points. In compounds, activation energies were on average 51% off the measured ones, and 9 of 10 were too high. That misses our mark for the values."], "members": [{"member": "TiC (Ti site)", "note": "A host atom's hop limits the path, and atoms can take wrong sites well under its top. Cycles with two host atoms on wrong sites weren't tried, so the barrier is an upper bound. Its own record lists a doubt.", "r²SCAN": 0.34, "PBEsol": 1.14, "RPBE": 0.59, "optB86b-vdW": 0.72}, {"member": "Ti₂AlC (Al site)", "note": "Its own record lists a doubt.", "r²SCAN": 0.49, "PBEsol": 0.51, "RPBE": 0.47, "optB86b-vdW": 0.49}, {"member": "V₂AlC (Al site)", "r²SCAN": 0.29, "PBEsol": 0.3, "RPBE": 0.26, "optB86b-vdW": 0.28}, {"member": "ZrC (Zr site)", "note": "Its own record lists a doubt.", "r²SCAN": 0.44, "RPBE": 0.77}, {"member": "NbC (Nb site)", "note": "A host atom's hop limits the path, and atoms can take wrong sites well under its top. Cycles with two host atoms on wrong sites weren't tried, so the barrier is an upper bound. Its own record lists a doubt.", "r²SCAN": 3.91, "PBEsol": 3.39, "RPBE": 3.37, "optB86b-vdW": 3.67}, {"member": "Mo₂C (Mo site)", "r²SCAN": 2.06, "PBEsol": 2.29, "RPBE": 2.08, "optB86b-vdW": 2.15}, {"member": "hexagonal MoC (Mo site)", "note": "Its own record lists a doubt.", "r²SCAN": 1.45, "PBEsol": 1.53, "RPBE": 1.31, "optB86b-vdW": 1.49}, {"member": "HfC (Hf site)", "note": "Its own record lists a doubt.", "r²SCAN": 1.07}, {"member": "TaC (Ta site)", "r²SCAN": 5.35, "PBEsol": 5.67, "RPBE": 5.18, "optB86b-vdW": 5.48}, {"member": "Ta₂AlC (Al site)", "note": "Its own record lists a doubt.", "r²SCAN": 0.49, "PBEsol": 0.52, "RPBE": 0.49, "optB86b-vdW": 0.52}, {"member": "Ta₂C (Ta site)", "r²SCAN": 2.02, "PBEsol": 2.07, "RPBE": 1.94, "optB86b-vdW": 1.95}, {"member": "WC (W site)", "note": "Its own record lists a doubt.", "r²SCAN": 1.96, "PBEsol": 2.03, "RPBE": 1.82, "optB86b-vdW": 1.97}, {"member": "W₂C (W site)", "r²SCAN": 2.55, "PBEsol": 2.78, "RPBE": 2.53, "optB86b-vdW": 2.6}]}, {"quantity": "the binding energy of the lowest pair of the guest and a vacancy, positive where they attract, in eV", "methods_and_checks": ["Calculated in the DFT code at 0 K, at r²SCAN's structures, which began from a learned potential's search. The other methods are single points. In compounds, activation energies were on average 51% off the measured ones, and 9 of 10 were too high. That misses our mark for the values."], "members": [{"member": "TiC (Ti site)", "note": "A host atom's hop limits the path, and atoms can take wrong sites well under its top. Cycles with two host atoms on wrong sites weren't tried, so the barrier is an upper bound. Its own record lists a doubt.", "r²SCAN": 4.58, "PBEsol": 4.33, "RPBE": 4.25, "optB86b-vdW": 4.29}, {"member": "Ti₂AlC (Al site)", "note": "Its own record lists a doubt.", "r²SCAN": 0.36, "PBEsol": 0.3, "RPBE": 0.27, "optB86b-vdW": 0.24}, {"member": "V₂AlC (Al site)", "r²SCAN": 1.15, "PBEsol": 0.93, "RPBE": 0.83}, {"member": "ZrC (Zr site)", "note": "Its own record lists a doubt.", "r²SCAN": 3.95, "RPBE": 3.72, "optB86b-vdW": 3.87}, {"member": "NbC (Nb site)", "note": "A host atom's hop limits the path, and atoms can take wrong sites well under its top. Cycles with two host atoms on wrong sites weren't tried, so the barrier is an upper bound. Its own record lists a doubt.", "r²SCAN": 0.36, "PBEsol": 1.1, "RPBE": 0.92, "optB86b-vdW": 0.51}, {"member": "Mo₂C (Mo site)", "r²SCAN": 2.53, "PBEsol": 2.46, "RPBE": 2.36, "optB86b-vdW": 2.44}, {"member": "hexagonal MoC (Mo site)", "note": "Its own record lists a doubt.", "r²SCAN": 3.64, "PBEsol": 3.88, "RPBE": 3.51, "optB86b-vdW": 3.56}, {"member": "HfC (Hf site)", "note": "Its own record lists a doubt.", "r²SCAN": 3.87, "RPBE": 3.84, "optB86b-vdW": 3.85}, {"member": "TaC (Ta site)", "r²SCAN": -0.13, "PBEsol": -0.13, "RPBE": -0.13, "optB86b-vdW": -0.13}, {"member": "Ta₂AlC (Al site)", "note": "Its own record lists a doubt.", "r²SCAN": 0.67, "PBEsol": 0.5, "RPBE": 0.45, "optB86b-vdW": 0.43}, {"member": "Ta₂C (Ta site)", "r²SCAN": 3.09, "PBEsol": 2.86, "RPBE": 2.94, "optB86b-vdW": 2.85}, {"member": "WC (W site)", "note": "Its own record lists a doubt.", "r²SCAN": 3.42, "PBEsol": 3.58, "RPBE": 3.22, "optB86b-vdW": 3.25}, {"member": "W₂C (W site)", "r²SCAN": 2.09, "PBEsol": 1.99, "RPBE": 1.89, "optB86b-vdW": 1.95}]}]}